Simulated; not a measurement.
{"formula": "Cs2Ag2ThSe4", "space_group": "C2/m", "property": "relaxed structure and formation energy", "method": {"name": "r²SCAN+rVV10", "program": "our DFT code"}, "notes": ["A learned potential took the relaxation's first steps, and DFT finished it. No distortion of lower symmetry was looked for, except any that an order of spins or orbitals brings, so the crystal may be unstable against one.", "The values with spin–orbit coupling rest on a further run, with no atom moved. All the others leave it out. In our tests on ThN and ThTe, the coupling raised the formation energy by 0.01 eV per atom in our DFT code, but by 0.06 and 0.03 in VASP.", "The hull is built from a list of measured and predicted phases of these elements, in the same method. Most of those were relaxed by a learned potential and then loosely by DFT, which in a few left the potential's cell as it was.", "In our tests the cohesive energies of 22 transition metals missed by 0.4 eV per atom on average, and a compound carries its elements' errors in proportion.", "In our tests the cohesive energies of Th to Cm missed by up to 1 eV per atom.", "A label such as Se1 counts that element's sites, in the structure's order.", "The formation energy is relative to bcc Cs, fcc Ag, fcc Th and trigonal Se.", "Our list of phases has no other structure of this formula, so none was compared.", "Thorium has no stable isotope, so this crystal is radioactive.", "r²SCAN+rVV10 puts Cu's and Ag's filled d levels too high, so such a compound's gap is typically 0.6 to 1.1 eV too narrow, and can close."], "values": {"formation_energy_eV_per_atom": -1.332, "energy_above_hull_meV_per_atom": 0, "cohesive_energy_eV_per_atom": 4.12, "band_gap_eV": 1.53, "gap_is_direct": true, "least_direct_gap_eV": 1.53, "density_g_per_cm3": 6.25, "volume_Å3_per_atom": 30.37, "magnetic_order": "none", "formation_energy_with_spin_orbit_eV_per_atom": -1.33, "band_gap_with_spin_orbit_eV": 1.51, "least_direct_gap_with_spin_orbit_eV": 1.51, "dimensions_of_bonding": 3, "is_polar": false, "nearest_neighbours_Å": {"Ag–Se": 2.68, "Th–Se": 2.92, "Cs–Se": 3.58}, "neighbours": {"Cs": "7 Se at 3.58 to 3.78 Å", "Ag": "4 Se (1 at 2.68, 2 at 2.71 and 1 at 2.76 Å) and 2 Ag at 2.99 Å [AgSe₄ tetrahedron, angles 105 to 114°]", "Th": "6 Se (2 at 2.92 and 4 at 2.95 Å) [ThSe₆ octahedron, angles 85 to 95°]", "Se1": "3 Ag (2 at 2.71 and 1 at 2.76 Å), 1 Th at 2.92 Å and 3 Cs (2 at 3.58 and 1 at 3.65 Å)", "Se2": "1 Ag at 2.68 Å, 2 Th at 2.95 Å and 4 Cs (2 at 3.68 and 2 at 3.78 Å)"}, "shortest_distances_of_other_pairs_Å": {"Ag–Th": 3.64, "Cs–Ag": 3.93}, "lowest_mixture_of_other_formulas": [{"formula": "CsAgThSe3", "space_group": "Cmcm", "share_of_atoms": 0.444, "formation_energy_eV_per_atom": -1.547, "structure_is_by_analogy": true}, {"formula": "Cs2Ag4Se3", "space_group": "C2/m", "share_of_atoms": 0.333, "formation_energy_eV_per_atom": -0.629, "structure_is_by_analogy": true}, {"formula": "Cs2ThSe3", "space_group": "C2/m", "share_of_atoms": 0.222, "formation_energy_eV_per_atom": -1.822, "structure_is_from": "Alexandria"}], "energy_above_that_mixture_meV_per_atom": -29}, "structure": {"cell": {"a": 15.749, "b": 4.342, "c": 8.445, "beta": 108.78}, "sites": [["Cs", "4i", 0.1367, 0, 0.5685], ["Ag", "4i", 0.3174, 0, 0.0152], ["Th", "2a", 0, 0, 0], ["Se", "4i", 0.192, 0, 0.1809], ["Se", "4i", 0.4856, 0, 0.2271]], "relaxed_in": "r²SCAN+rVV10", "before_relaxation": {"source": "a calculated one from the Alexandria database", "space_group": "C2/m", "cell": {"a": 15.946, "b": 4.412, "c": 8.572, "beta": 108.59}, "sites": [["Cs", "4i", 0.1377, 0, 0.5718], ["Ag", "4i", 0.3198, 0, 0.0144], ["Th", "2a", 0, 0, 0], ["Se", "4i", 0.1909, 0, 0.1773], ["Se", "4i", 0.487, 0, 0.2238]]}}, "notes_on_the_results": {"notes": ["Through its 4 Se, Ag shares edges with 2 Ag and 2 Th, and corners with 2 Ag (Ag–Se–Ag 107°) and 1 Th. Through its 6 Se, Th shares edges with 4 Ag and 2 Th, and corners with 2 Ag. That count leaves out Cs.", "The relaxed crystal is itself among the listed phases, one from Alexandria.", "No moments survive from a start with parallel spins.", "The band gap is direct, at Γ."], "on_the_method": {"known_error": "On compounds with a large volume per atom in our tests, it missed measured formation enthalpies by 0.06 eV per atom and volumes by 1.7% on average. Its competing phases and elements may have used any of our builds. Put on one zero, their energies agreed within 0.13 meV per atom in nine of ten, but about one magnetic run in fifty ended in another state."}}, "run_times": {"relaxation_and_ground_state": ["The learned potential PET-MAD, first guess at the structure, which DFT may not use (9 atoms): 16 s on 4 vCPUs (AMD EPYC).", "Our DFT code, r²SCAN+rVV10 single point, 3 runs (9 atoms): from 10 s (24 k-points) to 26 s (144 k-points) on 4 vCPUs (Intel Xeon), summing to 58 s.", "Our DFT code, r²SCAN+rVV10 relaxation (9 atoms, 36 k-points, 5 steps): 6 s on 16 vCPUs (AMD EPYC).", "Our DFT code, r²SCAN+rVV10 single point with band energies (9 atoms, 36 k-points, bands at 85 k-points): 15 s on 16 vCPUs (Intel Xeon).", "Our DFT code, r²SCAN+rVV10 single point with band energies (9 atoms, 36 k-points, bands at 11 k-points): 17 s on 4 vCPUs (Intel Xeon).", "Our DFT code, r²SCAN+rVV10+SOC single point with band energies (9 atoms, 24 k-points, bands at 9 k-points): 12 s on 16 vCPUs (Intel Xeon).", "Together these used 15 vCPU-minutes."]}}